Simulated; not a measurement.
{"formula": "Cs2VF6", "space_group": "Cmcm", "property": "electric field gradients and quadrupole couplings", "method": {"name": "r²SCAN+U (U = 1 eV on V)", "program": "dft", "known_error": "In our tests on 74 crystals, none a known magnet or with a U, 83 quadrupole couplings lay typically 10% from the measured ones, but small ones can be far off, and in four salts with nearly degenerate d orbitals Fe's Mössbauer splittings were mostly 1.6 to 3 times too large."}, "notes": ["The gradients are for atoms at rest. Vzz is the tensor's principal value of largest size. A coupling is the size of eQVzz/h, for the isotope's tabulated quadrupole moment Q (Stone, IAEA, INDC(NDS)-0833, 2021). A site's number counts its element's sites in the structure's order.", "The gradients are those of the magnetic state, whose order, uneven filling of the orbitals or slight distortion can give a site a gradient or an asymmetry that the structure's symmetry forbids. Where it makes a site's atoms differ, the largest is given. An NQR line leaves out the hyperfine field of that order, which would split it.", "The remaining notes are on the crystal's structure and ground state.", "In our tests on five chlorides and bromides, the gap in r²SCAN with a U was up to 1.5 eV too narrow. We have tested no fluoride, whose gap may be several eV too narrow.", "r²SCAN+U can choose the wrong magnetic order, or give one to a crystal that really has none.", "A U can give moments to a compound with one d electron that really has none, as it does the metal SrVO₃, and VO₂, whose ions really pair."], "caution": "The crystal's structure or ground state is in some doubt; see the notes after the results.", "structure": {"cell": {"a": 6.189, "b": 14.61, "c": 7.274}, "sites": [["Cs", "4c", 0, 0.0462, 0.25], ["Cs", "4c", 0, 0.7283, 0.25], ["V", "4c", 0, 0.3854, 0.25], ["F", "4c", 0, 0.2596, 0.25], ["F", "4c", 0, 0.5074, 0.25], ["F", "16h", 0.2182, 0.3823, 0.0708]], "relaxed_in": "r²SCAN+U (U = 1 eV on V)", "starting_structure": "a calculated one from the Materials Project"}, "values": {"sites": {"Cs1": {"Vzz_1e21_V_per_m2": -3.91, "asymmetry": 0.49, "isotope": "133Cs", "quadrupole_coupling_size_MHz": 0.325, "highest_NQR_line_MHz": 0.068}, "Cs2": {"Vzz_1e21_V_per_m2": -1.8, "asymmetry": 0.04, "isotope": "133Cs", "quadrupole_coupling_size_MHz": 0.149, "highest_NQR_line_MHz": 0.032}, "V": {"Vzz_1e21_V_per_m2": 8.95, "asymmetry": 0.05, "Vzz_axis": "along b (towards a neighbouring F)", "isotope": "51V", "quadrupole_coupling_size_MHz": 11.2, "highest_NQR_line_MHz": 2.41}, "F1": {"Vzz_1e21_V_per_m2": 5.97, "asymmetry": 0.0}, "F2": {"Vzz_1e21_V_per_m2": 5.52, "asymmetry": 0.28}, "F3": {"Vzz_1e21_V_per_m2": 7.55, "asymmetry": 0.57}}}, "ground_state": {"method": "r²SCAN+U", "program": "dft", "energy_above_hull_meV_per_atom": 0, "magnetic_order": "ferromagnetic", "kind_of_order_is_decided_in_this_method": false}, "notes_on_the_results": {"notes": ["By Löwdin's projections, V's d orbitals hold 2.92 electrons, and dxy + dx²−y² − (dxz + dyz)/2 − dz² is +0.69, with z along the axis of Vzz. These counts move charge from anions to cations, so they compare only between sites with like neighbours, and to about 0.03 electron. A positive imbalance makes Vzz more positive, but uneven p orbitals, which aren't counted, often outweigh it.", "The remaining notes are on the crystal's structure and ground state.", "The magnetic order is undecided, since the lowest states are too close to rank with confidence.", "The electrons with a U may settle in several states, and this is the lowest that a search found in this cell."]}, "run_times": {"this_property": ["r²SCAN+U single point with electric field gradients (18 atoms, 120 k-points, spin-polarised): 22 s on 16 vCPUs (AMD EPYC).", "r²SCAN+U single point (18 atoms, 120 k-points, spin-polarised): 28 s on 16 vCPUs (AMD EPYC).", "Together these used 13 vCPU-minutes."]}}